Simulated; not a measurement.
{"formula": "AgMn3O8", "space_group": "C2/m", "property": "lattice thermal conductivity", "of": {"temperature_K": 300}, "method": {"name": "the phonons' Boltzmann equation with three-phonon, four-phonon and isotope scattering but none by electrons or spins, and wave-like tunnelling between branches, on forces from r²SCAN+U", "program": "The DFT code, phono3py 4.13 and FourPhonon 1.3, with our own scripts for the force constants", "known_error": "In our test on six metals, against the lattice's part in published calculations that have the electrons' scattering, three came within 15% and three were about 2 to 4 times too high, and four carbides and nitrides that we checked for their high values were 4 to 9 times too high."}, "notes": ["The crystal is taken as perfectly ordered, and any mixing of its elements on one kind of site, as in a solid solution, would usually lower the conductivity, and greatly if their masses differ widely.", "The conductivity is a mean over directions, for the perfect lattice as it is at 0 K, whether or not that survives to this temperature.", "The force constants were fitted to the forces in 114 randomly displaced supercells, without the long-range forces of Born charges, which need a gap.", "The forces are those of the ferrimagnetic state that was calculated, at 0 K. Heat that the spins carry is left out, and so is their scattering of phonons. That scattering would lower the lattice's part, above all where the spins are disordered.", "The strongest bonds set the cubic forces' share, which says little of a loosely held atom.", "The carriers' medians are weighted by the heat that each mode carries, and that of the free path needn't be the product of the other two. These medians follow whichever modes still carry the heat, so more scattering can raise them.", "The carriers' speed along a direction is only its part that way, and the figures that name no direction are of the mean.", "Branches are counted from the lowest at each wavevector.", "The phonons' mesh has 630 wavevectors, and a listed mode's share of the heat is that of all its equivalent wavevectors together. The modes nearest Γ also stand for the longer waves that the mesh misses, so their shares, and those of the lowest frequencies, depend on the mesh.", "Tunnelling between branches is in the conductivity, and is left out of the shares of the heat and of the medians.", "An element's sites are numbered in the order in which the structure lists them.", "The heat capacity and the diffusivity too are the vibrations' alone.", "The supercells' electrons are smeared by 0.2 eV, which weakens any anomaly that comes from the Fermi surface.", "Wavevectors q are in the reciprocal axes of the conventional cell.", "The remaining notes are on the crystal's structure and ground state.", "r²SCAN+U can choose the wrong magnetic order, or give one to a crystal that really has none."], "caution": "Some of these results are doubtful; see the notes after them.", "values": {"conductivity_W_per_m_K": 4.3, "conductivity_by_axis_W_per_m_K": {"a": 4.3, "b": 5.2, "c": 3.3}, "principal_conductivities_W_per_m_K": [2.6, 5.2, 5.2], "isotopically_pure_conductivity_W_per_m_K": 4.3, "conductivity_in_100_nm_grains_W_per_m_K": 3.3, "conductivity_by_axis_within_one_100_nm_grain_W_per_m_K": {"a": 3.0, "b": 4.3, "c": 2.5}, "frequency_below_which_heat_is_carried_in_100_nm_grains_cm-1": {"50%": 74, "90%": 231}, "percent_of_heat_by_the_lowest_three_branches_in_100_nm_grains": 58, "lattice_thermal_diffusivity_mm2_per_s": 1.7, "isochoric_heat_capacity_MJ_per_m3_K": 2.52, "heat_carriers": {"median_free_path_nm": 19, "median_speed_km_per_s": 2.7, "median_lifetime_ps": 6.7, "percent_of_heat_capacity_that_carries_half_the_heat": 1.3}, "heat_carriers_along_the_best_direction": {"median_speed_km_per_s": 2.1, "median_lifetime_ps": 4.3, "percent_of_heat_capacity_that_carries_half_the_heat": 1.7}, "heat_carriers_along_the_worst_direction": {"median_speed_km_per_s": 1.5, "median_lifetime_ps": 7.1, "percent_of_heat_capacity_that_carries_half_the_heat": 0.76}, "frequency_below_which_heat_is_carried_cm-1": {"50%": 60, "90%": 204}, "percent_of_heat_by_frequency_cm-1": {"0 to 50": 39, "50 to 100": 31, "100 to 150": 12, "150 to 200": 7, "200 to 250": 4, "250 to 300": 3, "over 300": 3}, "percent_of_heat_by_branch": {"1": 18, "2": 27, "3": 22, "4": 7, "5": 3, "6": 3, "7 to 36": 20}, "modes_that_carry_the_most_heat": [{"branch": 3, "at": "q = (1/5, 0, 0)", "equivalent_wavevectors": 2, "frequency_cm-1": 40, "speed_km_per_s": 5.4, "lifetime_ps": 35, "percent_of_heat": 5.0}, {"branch": 2, "at": "q = (0, 1/9, 1/7)", "equivalent_wavevectors": 4, "frequency_cm-1": 29, "speed_km_per_s": 3.1, "lifetime_ps": 43, "percent_of_heat": 2.9}, {"branch": 2, "at": "q = (0, 1/9, 0)", "equivalent_wavevectors": 2, "frequency_cm-1": 20, "speed_km_per_s": 3.0, "lifetime_ps": 65, "percent_of_heat": 2.1}, {"branch": 2, "at": "q = (1/5, 0, 0)", "equivalent_wavevectors": 2, "frequency_cm-1": 24, "speed_km_per_s": 2.9, "lifetime_ps": 53, "percent_of_heat": 2.1}, {"branch": 2, "at": "q = (1/5, 0, −1/7)", "equivalent_wavevectors": 2, "frequency_cm-1": 26, "speed_km_per_s": 3.4, "lifetime_ps": 43, "percent_of_heat": 1.9}, {"branch": 3, "at": "q = (0, 1/9, 0)", "equivalent_wavevectors": 2, "frequency_cm-1": 44, "speed_km_per_s": 5.8, "lifetime_ps": 15, "percent_of_heat": 1.9}, {"branch": 3, "at": "q = (1/5, 1/9, 0)", "equivalent_wavevectors": 4, "frequency_cm-1": 56, "speed_km_per_s": 4.8, "lifetime_ps": 11, "percent_of_heat": 1.8}, {"branch": 1, "at": "q = (1/5, 0, 0)", "equivalent_wavevectors": 2, "frequency_cm-1": 23, "speed_km_per_s": 2.8, "lifetime_ps": 47, "percent_of_heat": 1.8}], "heat_capacity_weighted_anharmonic_linewidth_percent_of_frequency": 2.9, "cubic_forces_at_classical_thermal_displacements_percent_of_harmonic": 18, "four_phonon_percent_of_heat_carrying_phonons_scattering": 12, "tunnelling_percent_of_conductivity": 8}, "structure": {"cell": {"a": 8.058, "b": 5.51, "c": 6.746, "beta": 91.73}, "sites": [["Ag", "2a", 0, 0, 0], ["Mn", "2c", 0, 0, 0.5], ["Mn", "4i", 0.36, 0, 0.2759], ["O", "4i", 0.2314, 0, 0.4681], ["O", "4i", 0.2563, 0, 0.0643], ["O", "8j", 0.0254, 0.2405, 0.7065]], "relaxed_in": "r²SCAN+U (U = 1.7 eV on Mn)", "starting_structure": "a guess, made by putting other elements into another crystal's structure, and relaxing or resizing it with learned potentials"}, "ground_state": {"method": "r²SCAN+U", "program": "dft", "energy_above_hull_meV_per_atom": 238, "magnetic_order": "ferrimagnetic", "kind_of_order_is_decided_in_this_method": false}, "notes_on_the_results": {"notes": ["The direction of the lowest principal value lies 33° from c.", "In r²SCAN+U the crystal has no gap, or one of under 0.1 eV. Heat that electrons carry, which is most of a good metal's, is left out, and so is their scattering of phonons. In our test, InAs, InSb and black phosphorus, whose calculated gaps are under 0.1 eV, came within 13% of their measured conductivities. Cu, TiC and θ-TaN came within 15% of the lattice's part in published calculations that have that scattering, but W was 4 times as high. Al was about 2 to 3.5 times as high as published even without it. TiN, HfN, TaC and NbC, which were checked for their high values, were 4 to 9 times as high as published lattice parts.", "The conductivity would be 14% higher without four-phonon scattering, and 2% lower in the relaxation-time approximation.", "Our own correction for the longest sound waves, which phono3py's mesh samples poorly, gives 13% of the conductivity.", "The grains' walls are taken to scatter every phonon. The conductivity in grains includes 0.37 W/(m K) of tunnelling, which was calculated again with the walls' scattering added to the modes' widths. The values by axis within one grain include tunnelling.", "Tunnelling isn't calculated again for the mean values without four-phonon scattering and with one isotope of each element, but is held at 0.37 W/(m K).", "By the fitted force constants, the lowest optical mode at Γ is 89 cm⁻¹, moving the atoms mostly along b, with 69% of its kinetic energy on Ag, 20% on O and 11% on Mn; and the lowest mode of the waves that double the cell, at the zone-boundary point q = (1, 0, 0), is 43 cm⁻¹, with 96% of its kinetic energy on O (62% on O3 and 23% on O2). A mode can be low because its atoms are heavy, so these shares needn't show which atom is held most loosely.", "A separate calculation of its harmonic spectrum, by frozen waves, found no imaginary mode at its own wavevectors.", "The remaining notes are on the crystal's structure and ground state.", "The magnetic order is undecided, since the lowest states are too close to rank with confidence.", "The gap depends on the order: in r²SCAN+U and on the same k-points, another state, with opposed spins and no net moment, has a gap of 0.21 eV.", "The crystal comes out as a metal with its U, which suits insulators: a U favours moments, and an order of charges or orbitals that would open a gap can be missed."]}, "run_times": {"this_property": ["Drawing of randomly displaced supercells: 2 s on 4 vCPUs (Intel Xeon).", "r²SCAN+U single point, 122 runs (spin-polarised): from 28 s (36 atoms, 3×3×3 k-mesh) to 3.1 min (60 atoms, 80 k-points) on 16 vCPUs (AMD EPYC), summing to 2.1 h.", "phono3py and FourPhonon, phonon Boltzmann transport with three-phonon scattering and randomly sampled four-phonon processes, after a fit of force constants to given forces (12 atoms, 630 three-phonon q-points): 5.0 min on 16 vCPUs (AMD EPYC).", "Together these used 35 vCPU-hours."]}}